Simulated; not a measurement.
{"formula": "Mn23C6", "space_group": "Fm-3m", "property": "phonon spectrum", "method": {"name": "harmonic phonons by finite displacements in r²SCAN", "program": "The DFT code for the forces and phonopy 4.13 for the interpolation, with our own scripts for the force constants and sums", "known_error": "In our tests on crystals that r²SCAN makes magnetic metals, the highest optical frequency at Γ, without any longitudinal shift, was typically 4% from the measured one and at worst 19% (12 crystals), but it gave a stable ferromagnet (hcp Co) a large imaginary mode in two programs."}, "notes": ["The force constants are from frozen waves at 4 distinct wavevectors, on a superlattice that is at least 15 Å across.", "The k-mesh stands for a supercell 37 Å across, and not the 48 or more that we aim at in a metal, to keep within our limits on one calculation's memory and time.", "Its magnetic state has less symmetry than its space group, as has any distortion that comes with it, which can split modes, and where it makes two kinds of one named point, the softer is listed.", "The electrons are smeared by 0.15 eV, which weakens any anomaly that comes from the Fermi surface.", "The sums over the modes are given whether or not the crystal survives to each temperature, and leave out anharmonicity, thermal expansion, the electrons' part and the spins' part.", "The forces are those of its calculated ferrimagnetic order at 0 K.", "The k-points can move a metal's low modes far: in our tests a denser mesh raised one by half in one metal, and made a large imaginary one real in another.", "An instability that the Fermi surface causes between the calculated wavevectors could be missed, as could a weak one to a uniform strain.", "The Debye temperature is that of a Debye spectrum with the same mean frequency, and can lie far from the usual one, which rests on the sound waves.", "The dispersion's lines are in the reciprocal axes of the conventional cell, and run from Γ up to the wave that doubles the primitive cell. A point with * is interpolated, which is least sure for the lowest branches, and can make a real mode imaginary. The moments make some equivalent directions unlike. Each line is only one of those, and its indices don't say which.", "The remaining notes are on the crystal's structure and ground state.", "A non-collinear magnetic order, of which none was calculated, may be lower.", "r²SCAN can give a metal moments that are too large, or that the real one lacks, and can choose the wrong order.", "r²SCAN's large moments on Mn made several metals' volumes over 5% too large in our tests."], "caution": "The crystal's structure or ground state is in some doubt; see the notes after the results.", "structure": {"cell": {"a": 10.651}, "sites": [["Mn", "4a", 0, 0, 0], ["Mn", "8c", 0.25, 0.25, 0.25], ["Mn", "32f", 0.384, 0.384, 0.384], ["Mn", "48h", 0, 0.1687, 0.1687], ["C", "24e", 0.2832, 0, 0]], "relaxed_in": "r²SCAN", "starting_structure": "a measured one from the Crystallography Open Database"}, "values": {"has_imaginary_modes": false, "highest_frequency_cm-1": 541, "optical_frequencies_at_gamma_cm-1": [97, 97, 142, 147, 147, 152, 153, 156, 158, 158, 163, 163, 170, 170, 173, 173, 177, 179, 186, 186, 192, 194, 198, 198, 199, 199, 204, 205, 205, 211, 212, 218, 218, 222, 230, 237, 237, 237, 243, 243, 246, 263, 264, 269, 269, 274, 274, 274, 279, 283, 284, 284, 285, 287, 287, 290, 291, 294, 300, 300, 303, 312, 313, 313, 319, 320, 424, 425, 429, 429, 439, 454, 459, 459, 472, 472, 490, 493, 493, 506, 506, 508, 540, 540], "frequencies_at_zone_boundary_cm-1": {"X": [82, 82, 111, 111, 128, 133, 142, 145, 145, 153, 153, 158, 161, 162, 166, 171, 171, 173, 176, 176, 180, 187, 187, 191, 192, 194, 199, 199, 199, 202, 202, 204, 207, 212, 214, 223, 223, 227, 234, 234, 238, 241, 247, 247, 255, 255, 255, 261, 262, 263, 263, 270, 273, 273, 273, 280, 292, 292, 294, 294, 307, 312, 312, 313, 315, 317, 317, 327, 330, 400, 420, 420, 429, 454, 455, 471, 471, 475, 475, 488, 490, 495, 501, 503, 503, 535, 535], "L": [90, 94, 99, 104, 127, 128, 141, 141, 142, 145, 148, 156, 158, 163, 166, 169, 174, 175, 177, 179, 181, 185, 190, 191, 192, 194, 195, 198, 202, 207, 212, 215, 215, 218, 218, 224, 228, 229, 232, 234, 235, 238, 241, 243, 243, 249, 257, 261, 263, 266, 270, 272, 273, 275, 282, 283, 289, 292, 295, 299, 303, 308, 309, 310, 312, 315, 320, 321, 332, 400, 430, 434, 435, 436, 453, 468, 471, 477, 477, 485, 486, 488, 502, 505, 508, 538, 539]}, "dispersion_cm-1": {"(ζ, 0, 0)": {"ζ = 0": [0, 0, 0, 97, 97, 142, 147, 147, 152, 153, 156, 158, 158, 163, 163, 170, 170, 173, 173, 177, 179, 186, 186, 192, 194, 198, 198, 199, 199, 204, 205, 205, 211, 212, 219, 219, 222, 230, 237, 237, 237, 243, 243, 246, 263, 264, 269, 269, 274, 274, 274, 279, 283, 284, 284, 285, 287, 287, 290, 291, 294, 300, 300, 303, 312, 313, 313, 319, 320, 424, 425, 429, 429, 439, 454, 459, 459, 472, 472, 490, 493, 493, 506, 506, 508, 540, 540], "ζ = 1/2*": [57, 58, 96, 106, 127, 131, 138, 142, 145, 148, 148, 152, 155, 160, 161, 169, 170, 172, 178, 181, 181, 183, 185, 190, 190, 193, 197, 200, 206, 212, 212, 214, 214, 218, 220, 223, 224, 225, 229, 232, 240, 244, 244, 246, 247, 258, 260, 266, 266, 268, 272, 272, 276, 278, 281, 282, 287, 289, 292, 298, 301, 304, 308, 310, 312, 314, 317, 322, 325, 412, 427, 432, 433, 441, 454, 457, 470, 472, 478, 487, 488, 489, 500, 506, 510, 538, 541], "ζ = 1": [87, 100, 104, 107, 114, 128, 132, 137, 142, 148, 154, 155, 156, 160, 162, 165, 169, 177, 178, 179, 182, 182, 186, 189, 190, 193, 199, 199, 199, 204, 209, 210, 212, 217, 218, 222, 228, 232, 235, 236, 238, 240, 244, 245, 253, 253, 254, 259, 262, 266, 266, 271, 273, 277, 283, 284, 285, 286, 290, 298, 304, 308, 310, 310, 313, 319, 320, 323, 330, 408, 429, 429, 437, 448, 450, 454, 468, 476, 482, 482, 486, 490, 496, 505, 511, 535, 541]}, "(ζ, ζ, 0)": {"ζ = 0": [0, 0, 0, 97, 97, 142, 147, 147, 152, 153, 156, 158, 158, 163, 163, 170, 170, 173, 173, 177, 179, 186, 186, 192, 194, 198, 198, 199, 199, 204, 205, 205, 211, 212, 219, 219, 222, 230, 237, 237, 237, 243, 243, 246, 263, 264, 269, 269, 274, 274, 274, 279, 283, 284, 284, 285, 287, 287, 290, 291, 294, 300, 300, 303, 312, 313, 313, 319, 320, 424, 425, 429, 429, 439, 454, 459, 459, 472, 472, 490, 493, 493, 506, 506, 508, 540, 540], "ζ = 1/2*": [76, 81, 106, 116, 128, 130, 131, 134, 137, 143, 149, 152, 158, 163, 165, 174, 175, 177, 179, 179, 183, 183, 189, 191, 193, 196, 198, 199, 202, 207, 209, 214, 214, 217, 217, 222, 224, 230, 230, 232, 235, 239, 244, 246, 247, 255, 256, 258, 260, 270, 270, 273, 274, 277, 282, 284, 290, 292, 293, 295, 300, 304, 307, 311, 314, 319, 320, 321, 329, 403, 428, 430, 436, 441, 453, 464, 468, 476, 478, 487, 487, 489, 502, 506, 506, 538, 538], "ζ = 1": [87, 100, 104, 107, 114, 128, 132, 137, 142, 148, 154, 155, 156, 160, 162, 165, 169, 177, 178, 179, 182, 182, 186, 189, 190, 193, 199, 199, 199, 204, 209, 210, 212, 217, 218, 222, 228, 232, 235, 236, 238, 240, 244, 245, 253, 253, 254, 259, 262, 266, 266, 271, 273, 277, 283, 284, 285, 286, 290, 298, 304, 308, 310, 310, 313, 319, 320, 323, 330, 408, 429, 429, 437, 448, 450, 454, 468, 476, 482, 482, 486, 490, 496, 505, 511, 535, 541]}, "(ζ, ζ, ζ)": {"ζ = 0": [0, 0, 0, 97, 97, 142, 147, 147, 152, 153, 156, 158, 158, 163, 163, 170, 170, 173, 173, 177, 179, 186, 186, 192, 194, 198, 198, 199, 199, 204, 205, 205, 211, 212, 219, 219, 222, 230, 237, 237, 237, 243, 243, 246, 263, 264, 269, 269, 274, 274, 274, 279, 283, 284, 284, 285, 287, 287, 290, 291, 294, 300, 300, 303, 312, 313, 313, 319, 320, 424, 425, 429, 429, 439, 454, 459, 459, 472, 472, 490, 493, 493, 506, 506, 508, 540, 540], "ζ = 1/4*": [49, 52, 84, 111, 114, 135, 136, 143, 145, 150, 151, 156, 158, 162, 167, 170, 171, 173, 177, 180, 180, 183, 188, 189, 193, 196, 198, 200, 201, 207, 210, 212, 215, 216, 221, 221, 224, 226, 233, 236, 237, 237, 244, 245, 255, 259, 261, 262, 265, 271, 272, 273, 278, 280, 281, 284, 289, 290, 293, 298, 300, 302, 307, 309, 310, 312, 317, 322, 326, 410, 428, 432, 432, 437, 454, 463, 467, 473, 475, 488, 490, 490, 504, 506, 508, 539, 539], "ζ = 1/2": [90, 94, 99, 104, 127, 128, 141, 141, 142, 145, 148, 156, 158, 163, 166, 169, 174, 175, 177, 179, 181, 185, 190, 191, 192, 194, 195, 198, 202, 207, 212, 215, 215, 218, 218, 224, 228, 229, 232, 234, 235, 238, 241, 243, 243, 249, 257, 261, 263, 266, 270, 272, 273, 275, 282, 283, 289, 292, 295, 299, 303, 308, 309, 310, 312, 315, 320, 321, 332, 400, 430, 434, 435, 436, 453, 468, 471, 477, 477, 485, 486, 488, 502, 505, 508, 538, 539]}}, "density_of_states": {"bin_width_cm-1": 40, "percent_of_modes": [0, 1, 4, 10, 17, 16, 14, 14, 3, 0, 5, 6, 7, 2]}, "mean_frequency_cm-1": 272, "mean_frequency_by_element_cm-1": {"Mn": 227, "C": 445}, "debye_temperature_of_the_mean_frequency_K": 522, "widest_gap_cm-1": 66, "branch_groups": [{"branches": 69, "range_cm-1": [0, 332], "kinetic_energy_percent": {"Mn": 97}}, {"branches": 16, "range_cm-1": [398, 511], "kinetic_energy_percent": {"C": 87, "Mn": 13}}, {"branches": 2, "range_cm-1": [535, 541], "kinetic_energy_percent": {"C": 91}}], "zero_point_energy_meV_per_atom": 50.6, "vibrational_free_energy_meV_per_atom": {"50 K": 51, "100 K": 49, "200 K": 39, "298 K": 20, "600 K": -78, "1000 K": -265}, "vibrational_entropy_J_per_K_mol_atoms": {"50 K": 0.8, "100 K": 4.8, "200 K": 14.6, "298 K": 22.5, "600 K": 38.5, "1000 K": 50.9}, "isochoric_heat_capacity_J_per_K_mol_atoms": {"50 K": 2.5, "100 K": 9.7, "200 K": 18.1, "298 K": 21.3, "600 K": 23.9, "1000 K": 24.6}, "isochoric_specific_heat_at_298_K_J_per_g_K": 0.463, "mean_on_site_force_constant_N_per_m": {"Mn": 186, "C": 146}, "rms_displacement_along_one_axis_at_298_K_Å": {"Mn": 0.065, "C": 0.075}, "rms_displacement_along_one_axis_at_0_K_Å": {"Mn": 0.039, "C": 0.059}}, "ground_state": {"method": "r²SCAN", "program": "dft", "energy_above_hull_meV_per_atom": 94, "magnetic_order": "ferrimagnetic", "kind_of_order_is_decided_in_this_method": false}, "notes_on_the_results": {"notes": ["The zone's boundary is listed only where a wave doubles the cell. The softest mode there has 96% of its kinetic energy on Mn. Mn moves furthest.", "The remaining notes are on the crystal's structure and ground state.", "The magnetic order is undecided, since the lowest states are too close to rank with confidence.", "In its magnetic order, a distortion strains the crystal by up to 0.4% and shifts atoms by up to 0.10 Å, which is averaged out in the structure that is given."]}, "run_times": {"this_property": ["r²SCAN single point, 113 runs (spin-polarised): from 50 s (29 atoms, 128 k-points) to 12 min (58 atoms, 64 k-points) on 16 vCPUs, summing to 13 h.", "phonopy, phonon spectrum and thermal properties from given force constants (29 atoms): 3 s on 4 vCPUs (AMD EPYC).", "phonopy, phonon density of states from given force constants (29 atoms): 3 s on 4 vCPUs (AMD EPYC).", "phonopy, phonon dispersion from given force constants (29 atoms): 2 s on 4 vCPUs (AMD EPYC).", "Together these used 202 vCPU-hours."]}}